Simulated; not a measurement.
{"formula": "YSi", "space_group": "Cmcm", "property": "lattice thermal conductivity", "of": {"temperature_K": 300}, "method": {"name": "the phonons' Boltzmann equation with three-phonon, four-phonon and isotope scattering but none by electrons, and wave-like tunnelling between branches, on forces from r²SCAN", "program": "The DFT code, phono3py 4.13 and FourPhonon 1.3, with our own scripts for the force constants", "known_error": "In our test on six metals, against the lattice's part in published calculations that have the electrons' scattering, three came within 15% and three were about 2 to 4 times too high, and four carbides and nitrides that we checked for their high values were 4 to 9 times too high."}, "notes": ["The conductivity is a mean over directions, for the perfect lattice as it is at 0 K, whether or not that survives to this temperature.", "The force constants were fitted to the forces in 128 randomly displaced supercells, without the long-range forces of Born charges, which need a gap.", "In r²SCAN the crystal has no gap, or one of under 0.1 eV. Heat that electrons carry, which is most of a good metal's, is left out, and so is their scattering of phonons. In our test, InAs, InSb and black phosphorus, whose calculated gaps are under 0.1 eV, came within 13% of their measured conductivities. Cu, TiC and θ-TaN came within 15% of the lattice's part in published calculations that have that scattering, but W was 4 times as high. Al was about 2 to 3.5 times as high as published even without it.", "The strongest bonds set the cubic forces' share, which says little of a loosely held atom.", "The carriers' medians are weighted by the heat that each mode carries, and that of the free path needn't be the product of the other two. These medians follow whichever modes still carry the heat, so more scattering can raise them.", "Branches are counted from the lowest at each wavevector.", "The phonons' mesh has 3,570 wavevectors, and a listed mode's share of the heat is that of all its equivalent wavevectors together. The modes nearest Γ also stand for the longer waves that the mesh misses, so their shares, and those of the lowest frequencies, depend on the mesh.", "The grains' walls are taken to scatter every phonon.", "The heat capacity and the diffusivity too are the vibrations' alone.", "The supercells' electrons are smeared by 0.2 eV, which weakens any anomaly that comes from the Fermi surface.", "Wavevectors q are in the reciprocal axes of the conventional cell."], "caution": "Some of these results are doubtful; see the notes after them.", "structure": {"cell": {"a": 4.287, "b": 10.561, "c": 3.84}, "sites": [["Y", "4c", 0, 0.1404, 0.25], ["Si", "4c", 0, 0.4244, 0.25]], "relaxed_in": "r²SCAN", "starting_structure": "a calculated one from the Materials Project"}, "values": {"conductivity_W_per_m_K": 20, "conductivity_by_axis_W_per_m_K": {"a": 22, "b": 16, "c": 21}, "isotopically_pure_conductivity_W_per_m_K": 20, "conductivity_in_100_nm_grains_W_per_m_K": 9.7, "lattice_thermal_diffusivity_mm2_per_s": 11, "isochoric_heat_capacity_MJ_per_m3_K": 1.74, "heat_carriers": {"median_free_path_nm": 98, "median_speed_km_per_s": 3.5, "median_lifetime_ps": 26, "percent_of_heat_capacity_that_carries_half_the_heat": 1.8}, "frequency_below_which_heat_is_carried_cm-1": {"50%": 88, "90%": 133}, "percent_of_heat_by_frequency_cm-1": {"0 to 40": 16, "40 to 60": 14, "60 to 80": 14, "80 to 100": 17, "100 to 120": 20, "120 to 140": 10, "140 to 160": 4, "over 160": 4}, "percent_of_heat_by_branch": {"1": 34, "2": 27, "3": 33, "4": 2, "5": 1, "6": 1, "7 to 12": 3}, "modes_that_carry_the_most_heat": [{"branch": 3, "at": "q = (1/15, 0, 0)", "equivalent_wavevectors": 2, "frequency_cm-1": 31, "speed_km_per_s": 6.0, "lifetime_ps": 230, "percent_of_heat": 2.2}, {"branch": 3, "at": "q = (1/15, 1/7, 0)", "equivalent_wavevectors": 4, "frequency_cm-1": 42, "speed_km_per_s": 6.0, "lifetime_ps": 130, "percent_of_heat": 2.0}, {"branch": 3, "at": "q = (0, 0, 1/17)", "equivalent_wavevectors": 2, "frequency_cm-1": 33, "speed_km_per_s": 6.2, "lifetime_ps": 190, "percent_of_heat": 1.9}, {"branch": 3, "at": "q = (0, 1/7, 0)", "equivalent_wavevectors": 2, "frequency_cm-1": 30, "speed_km_per_s": 6.6, "lifetime_ps": 180, "percent_of_heat": 1.8}, {"branch": 3, "at": "q = (0, 1/7, 1/17)", "equivalent_wavevectors": 4, "frequency_cm-1": 41, "speed_km_per_s": 5.9, "lifetime_ps": 100, "percent_of_heat": 1.5}, {"branch": 1, "at": "q = (1/15, 0, 1/17)", "equivalent_wavevectors": 4, "frequency_cm-1": 25, "speed_km_per_s": 3.4, "lifetime_ps": 260, "percent_of_heat": 1.3}, {"branch": 1, "at": "q = (1/15, 1/7, 0)", "equivalent_wavevectors": 4, "frequency_cm-1": 27, "speed_km_per_s": 3.9, "lifetime_ps": 160, "percent_of_heat": 1.1}, {"branch": 1, "at": "q = (1/15, 1/7, 1/17)", "equivalent_wavevectors": 8, "frequency_cm-1": 29, "speed_km_per_s": 3.4, "lifetime_ps": 120, "percent_of_heat": 1.0}], "heat_capacity_weighted_anharmonic_linewidth_percent_of_frequency": 0.59, "cubic_forces_at_classical_thermal_displacements_percent_of_harmonic": 15, "four_phonon_percent_of_heat_carrying_phonons_scattering": 3, "tunnelling_percent_of_conductivity": 0}, "ground_state": {"method": "r²SCAN", "program": "dft", "energy_above_hull_meV_per_atom": 0, "magnetic_order": "none"}, "notes_on_the_results": {"notes": ["Its phonons live so long that scattering by electrons, which is left out, may well dominate. So the conductivity may be several times too high, and fall too fast with temperature.", "The conductivity would be 4% higher without four-phonon scattering, and 1% lower in the relaxation-time approximation.", "Our own correction for the longest sound waves, which phono3py's mesh samples poorly, gives 8% of the conductivity.", "A separate calculation of its harmonic spectrum, by frozen waves, found no imaginary mode at its own wavevectors."]}, "run_times": {"this_property": ["Drawing of randomly displaced supercells: 1 s on 4 vCPUs (Intel Xeon).", "r²SCAN single point, 120 runs: from 6 s (16 atoms, 60 k-points) to 46 s (32 atoms, 4×4×4 k-mesh) on 16 vCPUs, summing to 26 min.", "r²SCAN single point, 12 runs (16 atoms): from 28 s to 37 s (both of those: 48 k-points) on 4 vCPUs, summing to 6.7 min.", "phono3py and FourPhonon, phonon Boltzmann transport with three-phonon scattering and randomly sampled four-phonon processes, after a fit of force constants to given forces (4 atoms, 3,570 three-phonon q-points): 13 min on 16 vCPUs (AMD EPYC).", "Together these used 11 vCPU-hours."]}}